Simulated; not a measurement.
{"formula": "Cs2IrCl6", "space_group": "Fm-3m", "property": "surface energy and band edges", "of": {"face": "(1 1 0)", "termination": "2 Cl, with Cs2IrCl2 at 1.65 Å beneath it as cut"}, "method": {"name": "r²SCAN+rVV10 on a slab, with HSE06 for the band edges that are marked so", "program": "dft", "known_error": "Magnets with a gap are untested, and on ten faces of other crystals ionisation energies were on average 0.8 eV too low in r²SCAN and 0.4 eV off in HSE06, and up to 1.7 and 1.1 too low."}, "notes": ["The slab was started in the crystal's magnetic order, and no other was tried at the face.", "The moments are sizes, for each element's outermost atoms, however deep those lie. Each is within a sphere whose radius is about 0.4 of its atom's shortest bond, so a change in that bond at the face changes the value by that alone.", "The cut breaks 16.6 Cs–Cl (3.57 to 3.59 Å) bonds per nm², for the two new faces together.", "The slab's atoms weren't shaken in DFT, so any distortion that orders the orbitals at the face may have been missed. In our tests with a U on six faces whose ions have a choice of orbitals, shaking lowered two surface energies, by 12 and 23%.", "The slab is bare and stoichiometric. A learned potential (PET-OMat) chose its cut and starting positions, from which r²SCAN+rVV10 relaxed it, with its middle held. A reconstruction may have been missed.", "The values leave out spin–orbit coupling.", "The remaining notes are on the crystal's structure and ground state.", "Without a U, the gap in r²SCAN+rVV10 of a compound with moments on an open d shell can be several times too narrow.", "The magnetic orders were compared without spin–orbit coupling, which is strong on Ir, and can change which is lowest.", "r²SCAN+rVV10 can choose the wrong magnetic order, or give one to a crystal that really has none."], "caution": "The crystal's structure or ground state is in some doubt; see the notes after the results.", "structure": {"cell": {"a": 10.111}, "sites": [["Cs", "8c", 0.25, 0.25, 0.25], ["Ir", "4a", 0, 0, 0], ["Cl", "24e", 0.231, 0, 0]], "relaxed_in": "r²SCAN+rVV10", "starting_structure": "a calculated one from the Materials Project", "slab": {"atoms": 45, "thickness_A": 17.8, "surface_cell": {"a": 7.16, "b": 10.11, "gamma": 90.0}}}, "values": {"surface_energy_J_per_m2": 0.23, "ionisation_energy_eV": 6.24, "electron_affinity_eV": 6.12, "ionisation_energy_hse06_eV": 7.14, "electron_affinity_hse06_eV": 5.85, "gap_at_face_eV": 0.12, "tensile_surface_stress_averaged_over_directions_N_per_m": 0.1, "outer_atoms_move_out_from_slab_middle_A": {"Cl": -0.05}, "moment_within_spheres_of_topmost_atoms_μB": {"Ir": 0.58}, "their_moment_within_spheres_in_the_crystal_μB": {"Ir": 0.56}}, "ground_state": {"method": "r²SCAN+rVV10", "program": "dft", "energy_above_hull_meV_per_atom": 0, "magnetic_order": "ferromagnetic", "kind_of_order_is_decided_in_this_method": false}, "notes_on_the_results": {"notes": ["The remaining notes are on the crystal's structure and ground state.", "A distortion to a lower symmetry strains the crystal by up to 0.3%, which is averaged out in the structure that is given.", "Spin–orbit coupling takes the ground state's largest spin moment from 0.56 to 0.29 μB."]}, "run_times": {"this_property": ["The learned potential PET-OMat, first guess at the structure, which DFT may not use (9 atoms): 12 s on 4 vCPUs (AMD EPYC).", "The learned potential PET-OMat, screening and relaxations of candidate slabs, 3 runs (at most 96 atoms): from 39 s (1 face) to 2.8 min (8 faces) on 16 vCPUs (Intel Xeon), summing to 4.5 min.", "r²SCAN+rVV10 relaxation in a fixed cell, 6 runs (spin-polarised, cell with vacuum): from 14 s (18 atoms, 16 k-points, 5 steps) to 9.4 min (72 atoms, 8 k-points, 6 steps) on 16 vCPUs, summing to 17 min.", "r²SCAN+rVV10 single point, 8 runs (spin-polarised, cell with vacuum): from 14 s (18 atoms, 16 k-points) to 2.5 min (72 atoms, 8 k-points) on 16 vCPUs, summing to 9.9 min.", "r²SCAN+rVV10 single point, 4 runs (spin-polarised): from 41 s (9 atoms, 96 k-points) to 57 s (9 atoms, 120 k-points) on 4 vCPUs (Intel Xeon), summing to 3.2 min.", "r²SCAN+rVV10 single point with band energies, 3 runs (spin-polarised, cell with vacuum): from 38 s (27 atoms, 16 k-points, bands at 7 k-points) to 6.5 min (72 atoms, 8 k-points, bands at 17 k-points) on 16 vCPUs, summing to 8.5 min.", "r²SCAN+rVV10 single point with band energies, 2 runs (9 atoms, bands at 1 k-point, spin-polarised): 12 s (3×3×3 k-mesh) and 16 s (4×4×4 k-mesh) on 4 vCPUs (Intel Xeon).", "HSE06 single point with band energies (9 atoms, 3×3×3 k-mesh, bands at 2 k-points, spin-polarised): 22 s on 16 vCPUs (Intel Xeon).", "HSE06 single point, 3 runs (spin-polarised, cell with vacuum): from 2.7 min (18 atoms, 9 k-points) to 13 min (45 atoms, 3 k-points) on 16 vCPUs (Intel Xeon), summing to 22 min.", "Together these used 17 vCPU-hours.", "These runs were for 3 cuts of its faces together."]}}